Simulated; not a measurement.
{"formula": "MgCd4S5", "space_group": "R3m", "property": "self-trapping of a carrier as a small polaron", "of": {"carrier": "electron"}, "method": {"name": "r²SCAN+rVV10 supercell at one k-point, searched from several distortions in PBEsol, with the carrier's self-interaction avoided by taking its energy from an orbital of the distorted, neutral cell and its forces from a run with a twentieth of it", "program": "VASP 6.6.1, with our DFT code for the permittivities", "known_error": "In 34 cases in oxides and halides, of which only three were free holes, it agreed with measurement on whether a carrier traps itself."}, "notes": ["A starting distortion around a single atom was calculated for Cd, and for no other element. A lower state may have been missed, since the starting structures covered three of the four sites of Cd.", "Only a few of the crystal's bonds and sites were distorted, so a trap elsewhere isn't ruled out.", "The remaining notes are on the crystal's structure and ground state.", "The gap in r²SCAN+rVV10 is typically 20 to 30% too narrow, by our tests."], "structure": {"cell": {"a": 4.108, "c": 50.325}, "sites": [["Mg", "3a", 0, 0, 0], ["Cd", "3a", 0, 0, 0.2], ["Cd", "3a", 0, 0, 0.398], ["Cd", "3a", 0, 0, 0.6008], ["Cd", "3a", 0, 0, 0.7991], ["S", "3a", 0, 0, 0.1497], ["S", "3a", 0, 0, 0.3476], ["S", "3a", 0, 0, 0.5506], ["S", "3a", 0, 0, 0.7488], ["S", "3a", 0, 0, 0.9515]], "relaxed_in": "r²SCAN+rVV10", "starting_structure": "a calculated one from the Alexandria database"}, "values": {"trapping_energy_eV": 0.0}, "ground_state": {"method": "r²SCAN+rVV10", "program": "our DFT code", "energy_above_hull_meV_per_atom": 16, "magnetic_order": "none"}, "notes_on_the_results": {"notes": ["The supercell has 70 atoms, and its images lie 10.9 Å apart. In that cell, at one mean-value k-point, away from Γ, VASP relaxed four starting distortions with PBEsol, in which none bound the electron, and then the likeliest of them with r²SCAN+rVV10. In r²SCAN+rVV10, at that k-point, the undistorted cell's lowest empty orbital is 58% on S and 42% on Cd, counting only what lies within spheres about the atoms, which would miss much of it if it is s-like.", "No self-trapped electron was found. From the likeliest starting structure it spread too far to count as localised in both functionals, even when the forces that it exerts on the atoms were artificially increased. So the trapping energy is given as 0. A large polaron, wider than the cell, isn't ruled out."]}, "run_times": {"this_property": ["Our DFT code, r²SCAN single point, 2 runs (10 atoms): 7 s (49 k-points) and 14 s (196 k-points) on 4 vCPUs (AMD EPYC).", "Our DFT code, r²SCAN single point with band energies, 2 runs (10 atoms, 49 k-points): 8 s (bands at 3 k-points) and 14 s (bands at 28 k-points) on 4 vCPUs (AMD EPYC).", "Our DFT code, r²SCAN DFPT Γ-point phonons, permittivity and Born charges with their ground state (10 atoms, 100 k-points, further k-points of its own for the field's response): 67 s on 16 vCPUs (AMD EPYC).", "pydefect, finite-size charge corrections: 2 s on 4 vCPUs (Intel Xeon)."]}}